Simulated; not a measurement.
{"formula": "NbTe2", "space_group": "R-3m", "property": "plasma frequency and Fermi velocity", "method": {"name": "r²SCAN+rVV10", "program": "The DFT code and BoltzTraP2 26.3.1", "known_error": "In our tests on 28 metals, its plasma frequencies missed the measured ones by 13% in the median and were mostly too high, most of all in the magnets Fe and FeSn, at 1.7 and 2.6 times the measured."}, "notes": ["BoltzTraP2 interpolated the bands from 1398 irreducible k-points. The sums over the Fermi surface are at 300 K, without spin–orbit coupling. The plasma frequency is Drude's, unscreened. All electrons are taken to have one mean free path λ, which isn't calculated. Correlations that make electrons heavier are left out.", "These are the figures of the magnetic order that is given, and can change much with that order.", "The remaining notes are on the crystal's structure and ground state.", "r²SCAN+rVV10 can give a metal moments that are too large, or that the real one lacks, and can choose the wrong order."], "caution": "Some of these results are doubtful; see the notes after them.", "structure": {"cell": {"a": 3.711, "c": 83.002}, "sites": [["Nb", "6c", 0, 0, 0.0413], ["Nb", "6c", 0, 0, 0.4585], ["Te", "6c", 0, 0, 0.1032], ["Te", "6c", 0, 0, 0.147], ["Te", "6c", 0, 0, 0.2701], ["Te", "6c", 0, 0, 0.3138]], "relaxed_in": "r²SCAN+rVV10", "starting_structure": "a calculated one from the Alexandria database"}, "values": {"plasma_frequency_eV": 1.48, "rms_fermi_velocity_1e5_m_per_s": 2.58, "resistivity_times_mean_free_path_1e-16_ohm_m2": 62.0, "lowest_plasma_frequency_eV": 0.12, "highest_plasma_frequency_eV": 1.81, "resistivity_times_mean_free_path_along_best_axis_1e-16_ohm_m2": 41.4, "resistivity_times_mean_free_path_along_worst_axis_1e-16_ohm_m2": null, "spin_polarisation_of_current_percent": 5}, "ground_state": {"method": "r²SCAN+rVV10", "program": "dft", "energy_above_hull_meV_per_atom": 0, "magnetic_order": "ferrimagnetic", "kind_of_order_is_decided_in_this_method": false}, "notes_on_the_results": {"notes": ["The plasma frequency is 1.81 eV in the ab plane and 0.12 along c, with a root mean square of 1.48.", "The resistivity times λ is 41.4 × 10⁻¹⁶ Ω m² in the ab plane and 8900 along c, with a harmonic mean of 62.0. A product of over 999 isn't given as a value, since it is only rough, and the k-mesh's noise can make it far too low.", "The mean plasma frequency is 1.07 eV for the spin of the positive moments and 1.02 eV for the spin of the negative moments, which add in squares. In these sums the two spins have 0.18 and 0.17 states per eV and atom, with root-mean-square velocities of 2.60 and 2.56 × 10⁵ m/s. With one relaxation time, the current's spin polarisation is 5%, in favour of the spin of the positive moments.", "A plasma frequency under 0.2 eV may be mostly the k-mesh's noise.", "The remaining notes are on the crystal's structure and ground state.", "The crystal's relaxation moved far from the starting structure.", "The crystal's relaxation began in space group Cmce with 12 atoms in the primitive cell, and didn't keep that symmetry, though it ended within 0.03 Å of some that it had lacked.", "The magnetic order is undecided, since the lowest states are too close to rank with confidence. Its opposed Nb moments are equal, as in an antiferromagnet, and it counts as ferrimagnetic only because no symmetry relates their sites."]}, "run_times": {"this_property": ["r²SCAN+rVV10 single point with band energies, 8 runs (12 atoms, 256 k-points, spin-polarised): from 87 s (bands at 69 k-points) to 3.5 min (bands at 320 k-points) on 16 vCPUs, summing to 21 min.", "BoltzTraP2, band interpolation and Boltzmann transport, 4 runs (12 atoms, 10 bands): from 2 s (69 irreducible k-points) to 10 s (1,398 irreducible k-points) on 4 vCPUs (AMD EPYC), summing to 18 s.", "Together these used 5.6 vCPU-hours."]}}